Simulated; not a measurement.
{"formula": "Hg2CrF8", "space_group": "C2/m", "property": "refractive index and optical absorption", "method": {"name": "r²SCAN+U+rVV10 by independent particles, moved to HSE06's gap, without excitons, local fields, phonons or spin–orbit coupling", "program": "dft", "known_error": "We have no test on magnets, and in our tests on 54 other crystals with direct gaps over 1.2 eV, it missed the refractive index measured below the gap by 3% on average."}, "notes": ["The onsets share the error of HSE06's gap. In our tests on 44 magnetic insulators of 3d metals, HSE06 missed the measured gap, mostly an edge of absorption, by 0.7 eV on average, and was usually too wide.", "Coordinates of k are in the reciprocal axes of the conventional cell.", "The remaining notes are on the crystal's structure and ground state.", "In our tests on five chlorides and bromides, the gap in r²SCAN with a U was up to 1.5 eV too narrow. We have tested no fluoride, whose gap may be several eV too narrow.", "r²SCAN+U+rVV10 can choose the wrong magnetic order, or give one to a crystal that really has none."], "caution": "Some of these results are doubtful; see the notes after them.", "values": {"refractive_index_at_long_wavelengths": 1.74, "electronic_permittivity": 3.04, "refractive_index_at_589_nm": 1.79, "refractive_index_at_589_nm_by_polarisation": {"at 28° from c": 1.73, "along b": 1.8, "at 21° from a": 1.84}, "birefringence_at_long_wavelengths": 0.094, "birefringence_at_589_nm": 0.105, "abbe_number": 15, "onset_of_direct_absorption_at_1_per_μm_eV": 2.79, "onset_above_band_gap_eV": 0.11, "onset_of_direct_absorption_at_10_per_μm_eV": 4.7, "direct_absorption_at_589_nm_per_μm": 0, "efficiency_of_an_ideal_solar_cell_0.5_μm_thick_by_direct_absorption_percent": 6.4}, "structure": {"cell": {"a": 9.321, "b": 7.266, "c": 4.536, "beta": 96.82}, "sites": [["Hg", "4i", 0.3492, 0, 0.2076], ["Cr", "2a", 0, 0, 0], ["F", "4i", 0.1316, 0, 0.344], ["F", "4i", 0.4084, 0, 0.7305], ["F", "8j", 0.113, 0.174, 0.8608]], "relaxed_in": "r²SCAN+U+rVV10 (U = 1 eV on Cr)", "starting_structure": "a calculated one from the Alexandria database"}, "ground_state": {"method": "r²SCAN+U+rVV10", "program": "dft", "energy_above_hull_meV_per_atom": 33, "magnetic_order": "ferromagnetic", "kind_of_order_is_decided_in_this_method": false}, "notes_on_the_results": {"notes": ["Every transition is moved up by 1.60 eV, which makes the least direct gap 2.76 eV, as in HSE06. The band gap in HSE06 is 2.68 eV, and without phonons nothing is absorbed between the two.", "The transition across r²SCAN+U+rVV10's least direct gap, at the zone-boundary point k = (1, 0, 0), is forbidden or nearly so: its Kane energy 2|p|²/m is under 0.01 eV. No transition at that point up to 3.0 eV higher has a mean Kane energy of 1 eV.", "The polarisations' onsets lie close together: their spread, from where one reaches 1 per μm to where all do, is 0.05 eV.", "Up to 10 eV, the mean ε₂, smoothed by 0.1 eV, has peaks of 0.35 at 3.0 eV, 1.5 at 5.5 eV, 2.7 at 6.7 eV and 2.9 at 7.9 eV.", "Sunlight (AM1.5G) offers 4.2 mA/cm² above the band gap of 2.68 eV, of which a film 500 nm thick on a mirror, with no reflection at its front, absorbs 2.9 by direct transitions. With only the radiative loss of a perfect absorber with that gap, a film's efficiency would be 6.4%. That is as uncertain as the absorption near the edge.", "The shift exceeds the gap that it corrects, so the strength of the absorption near the edge is uncertain. Where that absorption is strong, the index is uncertain too, even at long wavelengths. In a magnet one shift for all transitions is crude, and those within an ion's own shell, which colour many such crystals, are missing. If p, d or f levels of Hg form a band edge, spin–orbit coupling mixes them, which can brighten a weak or forbidden transition, though not one that parity forbids.", "Spin–orbit coupling, which is left out, narrows the band gap by an estimated 0.06 eV, and may move the onsets by as much. The Abbe number would be lower, with the edge so near to blue light.", "The remaining notes are on the crystal's structure and ground state.", "The magnetic order is undecided, since the lowest states are too close to rank with confidence.", "The gap depends on the order: in r²SCAN+U+rVV10 and on the same k-points, another state, with opposed spins and no net moment, has a gap that is 0.10 eV wider."]}, "run_times": {"this_property": ["HSE06 single point with band energies (11 atoms, 54 k-points, bands at 9 k-points, spin-polarised): 39 s on 16 vCPUs (Intel Xeon).", "r²SCAN+U+rVV10 single point with independent-particle optics (11 atoms, 256 k-points, 64-point k-mesh for the optics, 95 bands, k·p interpolation between the k-points, spin-polarised): 50 s on 16 vCPUs (Intel Xeon).", "r²SCAN+U+rVV10 single point with independent-particle optics (11 atoms, 256 k-points, 1 k-point for the optics, 20 empty bands, spin-polarised): 45 s on 16 vCPUs (Intel Xeon).", "Together these used 36 vCPU-minutes."]}}